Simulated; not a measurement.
{"film": "amorphous InGaZnO₄ of low density (5.24 g/cm³)", "defect": "one H in an oxygen vacancy", "method": "Plane-wave PAW DFT in VASP 6.6.1, with the potentials In_d, Ga_d_GW, Zn, O and H, at 450 eV, in a periodic amorphous cell of about 72 metal atoms, made self-consistent at the one k-point (¼, ¼, ¼). Each run begins with a rough one in PBEsol, which in a charged cell gives a BRMIX warning, as it starts from neutral atoms. Every run is a single point at a structure that r²SCAN relaxed in our DFT code, in a cell that a learned potential had quenched. A defect's structure is a minimum from a search about one site. It needn't be the lowest there, nor its charge the stable one. The cell has one defect for about 100 O, and a uniform background cancels any charge. Its O are matched to the perfect film's by the least movement, which also names any vacant site, and a distance from the defect is from the nearest of that site and its H. r²SCAN and LAK are meta-GGAs, and HSE06 is a screened hybrid. A hyperfine coupling, as ESR or ENDOR sees it, is between the cell's one unpaired electron and a nucleus, with the atoms at rest, scalar relativity and no spin–orbit coupling. It has an isotropic (Fermi contact) part and a dipolar one, and its principal values include both. The core's polarisation is included for O, and left out for the metals. The nuclear g-factors are 5.586 for ¹H, −0.758 for ¹⁷O, 1.231 for ¹¹⁵In, 1.344 for ⁶⁹Ga and 0.350 for ⁶⁷Zn, from PySCF's table. An atom's spin is that within its own sphere, so the atoms' spins add up to less than one, and H's small sphere holds only about 37% of a neutral H atom's. The spread is the share of the atoms over which the spin lies, by the participation ratio of their spins' sizes. The pattern's standard deviation is that in field of all the ESR lines together, resolved splittings included, from the couplings of all the cell's In, Ga and H, taken as those isotopes, over all directions, at a g of 2 and in a much greater field. It isn't one line's width, and where one nucleus gives most of it, ESR may see separate lines. In, Ga and Zn count as bonded to O within 2.65, 2.35 and 2.5 Å, and to H within 2.45, 2.2 and 2.25, and H to O within 1.3.", "film's_making": "The film is modelled by 8 cubic, periodic and stoichiometric cells of 168 atoms, with no surface and no hydrogen of their own. A learned potential cooled each from a melt, at 10 K/ps from 1,900 to 700 K, in a swollen box that it then released, which left it less dense, with wider voids. r²SCAN relaxed the cells to zero pressure, though a cube keeps a shear stress of about 1 GPa, and aged them: it put a vacancy (neutral, and +2) or a proton at each O, or a hydride beside each metal atom, relaxed, undid that and relaxed again, and kept any form that was over 0.04 eV lower with no O–O or metal–metal bond. A wider search can still find lower ones. A sputtered or ALD film isn't made so, and its structure may differ.", "known_errors": "Such a form is almost never the stable one, and many sites have none. Of about 2,100, 99% lay over the mean of the two neighbouring charges in HSE06, and a neutral H atom by 1.7 to 3.2 eV. In eight small radicals in r²SCAN, each element's largest principal values were on average within 3% of those of PySCF with all electrons. In another, whose spin lies in a p orbital of O, r²SCAN's isotropic part there was 50% too large, and HSE06's 4%. At a Zn with spin in its d shell, the core's term that is left out can exceed the isotropic coupling. In six defects' cells in r²SCAN, four k-points moved the largest isotropic coupling by at most 3%, though in three the gap closed, so a larger cell, which wasn't tried, might not hold the electron so. LAK's and HSE06's values are at r²SCAN's structure, and would differ at their own. No second code has repeated a film.", "lab_check": "Against the largest principal values at ten nuclei, of interstitial Zn in ZnSe, H in CaF₂, muonium in MgO and the radicals ZnH, GaO and InO, HSE06's median miss was 5%, with eight within 30%, which passes our bars of 15% and three quarters. r²SCAN's was 5%, and LAK's 6%. But the only Ga and In among them, in GaO and InO, were 46 and 68% too small in HSE06, 30 and 44% in r²SCAN, and 10 and 12% in LAK. We found no measured coupling of a vacancy, or in a film.", "series": "Hyperfine couplings: single H atoms in oxygen vacancies in amorphous InGaZnO₄ of low density (5.24 g/cm³)", "cell": {"name": "cell 1, site 167, from a later search", "atoms_with_no_defect": "In24 Ga24 Zn24 O96", "side_Å": 13.43, "film's_density_g/cm³": 5.24}, "charge": "0", "hydrogen_is": "H on metal", "metals_about_the_vacant_site_in_the_perfect_film": "InGaZn", "atoms_within_4_Å_of_the_defect_or_described_below,_by_their_numbers_in_this_cell,_xyz_in_Å": "the vacant site: -0.85 -0.59 -0.09; H 167: 0.00 0.00 0.00; Ga 38: -1.06 1.17 0.47; Zn 51: 0.85 -1.23 1.24; In 23: -2.55 -1.68 -1.29; O 161: -2.24 0.55 1.71; O 146: 0.96 0.32 2.37; O 163: -2.00 1.51 -1.10; Zn 53: -2.39 -1.40 1.99; O 76: -0.36 2.78 0.99; In 18: -0.73 1.19 -2.72; O 122: -0.65 -1.85 2.74; O 73: -1.82 -0.69 -3.12; O 112: -3.25 -2.67 0.69; O 80: 1.87 -2.63 0.53; O 145: 0.72 2.64 -1.94; O 159: 0.34 -2.99 -2.30; O 99: 0.77 0.01 -3.48; Zn 49: 0.96 3.52 -0.27; Zn 67: 2.36 1.80 -2.27; Ga 40: -0.04 -0.37 3.75; O 158: -2.37 -3.72 -1.84; O 144: 2.55 2.84 0.81; In 17: 1.91 2.17 2.67; In 8: -5.94 -2.92 -1.44; Ga 47: -2.81 0.03 -4.62; In 19: -0.82 -4.75 -2.79", "about_this_form": ["In r²SCAN this form's highest filled level lies over the conduction edge or within 0.3 eV of it, so in a larger cell the band may take its electrons."], "electrons": "one more than O²⁻, OH⁻, H⁻ and H₂ need", "spin's_spread": {"r²SCAN": 0.025, "LAK": 0.025, "HSE06": 0.021}, "atom_with_the_most_spin_in_its_sphere": {"r²SCAN": "In 23", "LAK": "In 23", "HSE06": "In 23"}, "nuclei,_which_are_any_H_and_the_atoms_with_the_most_spin_or_contact_density": [{"nucleus": "¹H of atom 167", "neighbours_(and_how_many_O_each_metal_has)": "Ga at 1.65 Å (3 O), Zn at 1.94 Å (3 O); nearest O at 2.58 and 2.74 Å", "spin_in_s,_p_and_d": {"r²SCAN": "0.010 0.000 0.000", "LAK": "0.011 0.000 0.000", "HSE06": "0.009 0.000 0.000"}, "isotropic_coupling_MHz": {"r²SCAN": 40.5, "LAK": 43.9, "HSE06": 33.7}, "principal_values_MHz": {"r²SCAN": [37.3, 38.8, 45.3], "LAK": [40.8, 42.3, 48.6], "HSE06": [30.2, 31.6, 39.3]}}, {"nucleus": "¹¹⁵In of atom 23", "neighbours": "O at 2.10, 2.12, 2.20 and 2.33 Å; nearest metal Zn at 3.15 Å", "from_the_defect_Å": 2.35, "in_the_perfect_film": "O at 2.11, 2.12, 2.14, 2.17 and 2.22 Å; nearest metal Zn at 3.12 Å", "spin_in_s,_p_and_d": {"r²SCAN": "0.213 0.084 -0.002", "LAK": "0.224 0.088 -0.006", "HSE06": "0.250 0.083 0.001"}, "isotropic_coupling_MHz": {"r²SCAN": 6834, "LAK": 7016, "HSE06": 7227}, "principal_values_MHz": {"r²SCAN": [6750, 6758, 6994], "LAK": [6923, 6934, 7192], "HSE06": [7137, 7147, 7398]}}, {"nucleus": "¹⁷O of atom 112", "neighbours_(and_how_many_O_each_metal_has)": "Ga at 1.93 Å (4 O), Zn at 1.97 Å (4 O), Zn at 2.01 Å (4 O), In at 2.33 Å (4 O)", "from_the_defect_Å": 3.27, "in_the_perfect_film": "Ga at 1.94 Å (4 O), Zn at 2.00 Å (4 O), Zn at 2.05 Å (4 O), In at 2.22 Å (5 O)", "moved_from_there_Å": 0.17, "spin_in_s,_p_and_d": {"r²SCAN": "0.013 0.063 0.000", "LAK": "0.013 0.067 0.000", "HSE06": "0.014 0.064 0.000"}, "isotropic_coupling_MHz": {"r²SCAN": -116, "LAK": -118, "HSE06": -121}, "principal_values_MHz": {"r²SCAN": [-104, -104, -140], "LAK": [-106, -107, -141], "HSE06": [-107, -108, -147]}}, {"nucleus": "¹⁷O of atom 73", "neighbours_(and_how_many_O_each_metal_has)": "Ga at 1.94 Å (5 O), In at 2.16 Å (6 O), In at 2.20 Å (4 O), In at 2.21 Å (5 O)", "from_the_defect_Å": 3.19, "in_the_perfect_film": "Ga at 1.97 Å (5 O), In at 2.14 Å (5 O), In at 2.18 Å (6 O), In at 2.20 Å (5 O)", "moved_from_there_Å": 0.05, "spin_in_s,_p_and_d": {"r²SCAN": "0.009 0.047 0.000", "LAK": "0.009 0.050 0.000", "HSE06": "0.010 0.048 0.000"}, "isotropic_coupling_MHz": {"r²SCAN": -86, "LAK": -86, "HSE06": -91}, "principal_values_MHz": {"r²SCAN": [-77, -77, -104], "LAK": [-76, -77, -104], "HSE06": [-81, -81, -110]}}, {"nucleus": "⁶⁹Ga of atom 47", "neighbours": "O at 1.87, 1.90, 1.90, 1.94 and 1.98 Å; nearest metal Ga at 2.69 Å", "from_the_defect_Å": 4.98, "in_the_perfect_film": "O at 1.87, 1.89, 1.91, 1.97 and 1.97 Å; nearest metal Ga at 2.69 Å", "moved_from_there_Å": 0.02, "spin_in_s,_p_and_d": {"r²SCAN": "0.004 0.004 0.001", "LAK": "0.004 0.004 0.001", "HSE06": "0.004 0.004 0.001"}, "isotropic_coupling_MHz": {"r²SCAN": 77.7, "LAK": 70.3, "HSE06": 68.2}, "principal_values_MHz": {"r²SCAN": [74.7, 75.2, 83.3], "LAK": [67.2, 67.5, 76.2], "HSE06": [65.2, 65.6, 73.8]}}, {"nucleus": "¹¹⁵In of atom 8", "neighbours": "O at 2.08, 2.09, 2.13, 2.24, 2.38 and 2.64 Å; nearest metal Zn at 2.85 Å", "from_the_defect_Å": 5.76, "in_the_perfect_film": "O at 2.08, 2.10, 2.21, 2.23, 2.29 and 2.63 Å; nearest metal Zn at 2.89 Å", "moved_from_there_Å": 0.08, "spin_in_s,_p_and_d": {"r²SCAN": "0.002 0.000 0.000", "LAK": "0.002 0.000 0.000", "HSE06": "0.002 0.000 0.000"}, "isotropic_coupling_MHz": {"r²SCAN": 72.1, "LAK": 53.3, "HSE06": 62.7}, "principal_values_MHz": {"r²SCAN": [71.4, 71.6, 73.2], "LAK": [52.7, 52.8, 54.4], "HSE06": [62.0, 62.1, 64.1]}}, {"nucleus": "¹¹⁵In of atom 19", "neighbours": "O at 2.06, 2.08, 2.09, 2.15 and 2.16 Å; nearest metal Ga at 2.93 Å", "from_the_defect_Å": 4.96, "in_the_perfect_film": "O at 2.06, 2.08, 2.12, 2.14 and 2.15 Å; nearest metal Ga at 2.92 Å", "moved_from_there_Å": 0.07, "spin_in_s,_p_and_d": {"r²SCAN": "0.002 0.000 0.000", "LAK": "0.001 -0.001 0.000", "HSE06": "0.001 0.000 0.000"}, "isotropic_coupling_MHz": {"r²SCAN": 56.7, "LAK": 41.1, "HSE06": 40.4}, "principal_values_MHz": {"r²SCAN": [56.5, 56.7, 57.0], "LAK": [40.8, 41.1, 41.3], "HSE06": [40.1, 40.4, 40.7]}}], "ESR_pattern's_standard_deviation_mT": {"whole": {"r²SCAN": 701.5, "LAK": 720.1, "HSE06": 741.8}, "without_the_nucleus_that_adds_most": {"r²SCAN": 14.8, "LAK": 11.0, "HSE06": 10.8}}, "run_times": ["r²SCAN single point with spin, and hyperfine couplings, in VASP (168 atoms): 2,340 s on 16 vCPUs (Intel Xeon).", "LAK single point with spin, and hyperfine couplings, in VASP (168 atoms): 2,243 s on 16 vCPUs (Intel Xeon).", "HSE06 single point with spin, and hyperfine couplings, in VASP (168 atoms): 3,595 s on 32 vCPUs (AMD EPYC)."]}